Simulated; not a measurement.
{"formula": "VPd6Pt2", "space_group": "Fmmm", "property": "relaxed structure and formation energy", "method": {"name": "r²SCAN", "program": "dft", "known_error": "On alloys and other crystals with few anions or none in our tests, it missed measured formation enthalpies by 0.05 eV per atom and volumes by 1.5% on average. Its competing phases and elements may have used any of our builds. Put on one zero, their energies agreed within 0.13 meV per atom in nine of ten, but about one magnetic run in fifty ended in another state."}, "notes": ["A learned potential took the relaxation's first steps, and DFT finished it. No distortion of lower symmetry was looked for, except any that an order of spins or orbitals brings, so the crystal may be unstable against one.", "The values with spin–orbit coupling rest on a further run, with no atom moved. All the others leave it out.", "The hull is built from a list of measured and predicted phases of these elements, in the same method. Most of those were relaxed by a learned potential and then loosely by DFT, which in a few left the potential's cell as it was.", "In our tests the cohesive energies of 22 transition metals missed by 0.4 eV per atom on average, and a compound carries its elements' errors in proportion.", "The states at the Fermi level are averaged over about 0.1 eV.", "A label such as Pd1 counts that element's sites, in the structure's order.", "The formation energy is relative to bcc V, fcc Pd (ferromagnetic in r²SCAN, unlike the real metal; the moments lower that metal by about 10 meV per Pd atom) and fcc Pt.", "Our list of phases has no other structure of this formula, so none was compared."], "values": {"formation_energy_eV_per_atom": -0.219, "energy_above_hull_meV_per_atom": 2, "cohesive_energy_eV_per_atom": 4.73, "band_gap_eV": 0.0, "states_at_fermi_level_per_eV_per_atom": 0.98, "unenhanced_sommerfeld_coefficient_mJ_per_K2_per_mol_of_atoms": 2.3, "density_g_per_cm3": 13.55, "volume_Å3_per_atom": 14.71, "magnetic_order": "none", "formation_energy_with_spin_orbit_eV_per_atom": -0.215, "band_gap_with_spin_orbit_eV": 0.0, "states_at_fermi_level_with_spin_orbit_per_eV_per_atom": 0.99, "dimensions_of_bonding": 3, "is_polar": false, "nearest_neighbours_Å": {"Pd–Pt": 2.67, "V–Pt": 2.68}, "neighbours": {"V": "4 Pt at 2.68 Å and 8 Pd at 2.72 Å [cuboctahedron]", "Pd1": "2 Pt at 2.67 Å, 2 V at 2.72 Å and 8 Pd (4 at 2.73 and 4 at 2.79 Å) [cuboctahedron]", "Pd2": "3 Pt (2 at 2.72 and 1 at 2.82 Å), 1 V at 2.72 Å and 8 Pd at 2.73 to 2.84 Å [cuboctahedron]", "Pt": "8 Pd (2 at 2.67, 4 at 2.72 and 2 at 2.82 Å), 2 V at 2.68 Å and 2 Pt at 2.88 Å [cuboctahedron]"}, "shortest_distances_of_other_pairs_Å": {"V–V": 3.86}, "lowest_mixture_of_other_formulas": [{"formula": "VPd4Pt3", "space_group": "Immm", "share_of_atoms": 0.593, "formation_energy_eV_per_atom": -0.276, "structure_is_from": "Alexandria"}, {"formula": "VPd8", "space_group": "I4/mmm", "share_of_atoms": 0.259, "formation_energy_eV_per_atom": -0.173, "structure_is_by_analogy": true}, {"formula": "VPd17", "space_group": "C2/m", "share_of_atoms": 0.148, "formation_energy_eV_per_atom": -0.088, "structure_is_from": "our own calculations"}], "energy_above_that_mixture_meV_per_atom": 2}, "structure": {"cell": {"a": 3.86, "b": 11.736, "c": 11.686}, "sites": [["V", "4a", 0, 0, 0], ["Pd", "8i", 0, 0, 0.3363], ["Pd", "16m", 0, 0.1649, 0.1637], ["Pt", "8h", 0, 0.3412, 0]], "relaxed_in": "r²SCAN", "before_relaxation": {"source": "a guess, made by putting other elements into another crystal's structure, and relaxing or resizing it with learned potentials", "space_group": "Fmmm", "cell": {"a": 3.887, "b": 11.687, "c": 11.707}, "sites": [["V", "4a", 0, 0, 0], ["Pd", "8i", 0, 0, 0.3366], ["Pd", "16m", 0, 0.1645, 0.1637], ["Pt", "8h", 0, 0.3401, 0]]}}, "notes_on_the_results": {"notes": ["The relaxed crystal is itself among the listed phases, one built by analogy with a form of VFe₂Pd₆.", "No lower state came from starting with parallel or opposed spins. The first, coarse run had moments, which died in the relaxation."]}, "run_times": {"relaxation_and_ground_state": ["The learned potential PET-OMat, first guess at the structure, which DFT may not use (9 atoms): 8 s on 4 vCPUs (AMD EPYC).", "r²SCAN single point, 15 runs (9 atoms): from 12 s (360 k-points, light settings) to 39 s (375 k-points, spin-polarised, light settings) on 4 vCPUs (AMD EPYC), summing to 7.1 min.", "r²SCAN single point, 7 runs (spin-polarised): from 21 s (18 atoms, 160 k-points, light settings) to 2.2 min (18 atoms, 324 k-points) on 16 vCPUs (AMD EPYC), summing to 5.4 min.", "r²SCAN relaxation, 4 runs: from 14 s (9 atoms, 648 k-points, 4 steps) to 4.1 min (18 atoms, 324 k-points, spin-polarised, 8 steps) on 16 vCPUs (AMD EPYC), summing to 5.2 min.", "r²SCAN single point with band energies (9 atoms, 375 k-points, bands at 259 k-points): 9 s on 16 vCPUs (AMD EPYC).", "r²SCAN single point with density of states (9 atoms, 192 k-points, 1,536-point k-mesh for the density of states): 12 s on 16 vCPUs (AMD EPYC).", "r²SCAN+SOC single point with density of states (9 atoms, 192 k-points, 1,536-point k-mesh for the density of states): 48 s on 16 vCPUs (AMD EPYC).", "Together these used 3.6 vCPU-hours."]}}